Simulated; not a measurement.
{"formula": "HgSe", "space_group": "P3_221", "property": "point defect", "of": {"defect": "As on Se's site"}, "method": {"name": "r²SCAN+rVV10 supercell at one k-point, searched from several starting structures in PBEsol, corrected for its size, and set against HSE06's band edges", "program": "VASP 6.6.1, with our DFT code for the band edges and the permittivity, and pydefect 0.10.1 for the correction", "known_error": "Twenty-four acceptors' levels were 0.26 eV from measured ones on average, and mostly too deep; formation energies were 0.5 eV off for Schottky and Frenkel pairs, nearly all in halides, and a like calculation of neutral oxygen vacancies was 0.8 eV off."}, "notes": ["Charges from +3 to −1 were calculated, in a supercell of 54 atoms whose images lie 12.3 Å apart. There, at one mean-value k-point, away from Γ, VASP relaxed 17 defect structures with PBEsol, and then, with r²SCAN+rVV10, the best at each charge that the defect held. A relaxation stops, often at its first step in the second functional, once it is predicted to gain under 4 meV more in the first or 8 meV in the second, and that gain is counted. One that runs out of steps may have up to 50 meV left. The size correction (after Kumagai and Oba) uses a static permittivity of 20 to 29 by axis.", "The remaining notes are on the crystal's structure and ground state.", "Without spin–orbit coupling, a narrow gap in r²SCAN+rVV10 of a compound of Sb, Te, Hg or Tl can be too wide as well as too narrow."], "caution": "Some of these results are doubtful; see the notes after them.", "values": {"host_band_gap_eV": 1.42, "stable_charges": [1, -1], "further_charges_may_be_stable": true, "transition_levels": [{"charges": "+1/-1", "above_valence_band_eV": 0.48, "below_conduction_band_eV": 0.94}], "formation_energy_with_fermi_level_at_valence_band_top_eV": {"+3": 0.81, "+2": 0.49, "+1": 0.32, "0": 0.86, "-1": 1.28}, "formation_energy_with_fermi_level_in_mid_gap_eV": 0.57, "growth_for_these_energies": {"favours_the_defect": "most", "chemical_potentials_from_elements_at_0_K_eV": {"As": 0.0, "Se": -0.51}, "in_equilibrium_with": ["elemental As", "elemental Hg"]}, "capture_of_a_carrier": {"charge_before": 0, "captures": "electron", "zero_phonon_line_eV": 1.0, "relaxation_energy_eV": 0.27, "mean_phonon_energy_meV": 12, "huang_rhys_factor": 22.7, "classical_barrier_to_nonradiative_capture_eV": 0.49, "emission_peak_if_radiative_eV": 0.73, "emission_width_at_300_K_eV": 0.28}}, "structure": {"cell": {"a": 4.299, "c": 9.793}, "sites": [["Hg", "3a", 0.3041, 0, "2/3"], ["Se", "3b", 0.4857, 0, "1/6"]], "relaxed_in": "r²SCAN+rVV10", "starting_structure": "a calculated one from the Materials Project"}, "ground_state": {"method": "r²SCAN+rVV10", "program": "our DFT code", "energy_above_hull_meV_per_atom": 0, "magnetic_order": "none"}, "notes_on_the_results": {"notes": ["Aligned by the mean electrostatic potential, HSE06's valence-band top lies 0.24 eV below r²SCAN+rVV10's, and its conduction-band bottom 0.16 eV above r²SCAN+rVV10's, whose gap is 1.02 eV with the supercell's settings. These values leave out spin–orbit coupling, which narrows the ground state's gap by 0.02 eV. Unless it is said below, a deep level stays put while those edges move, so its depth changes by that edge's shift.", "The level (+1/−1) takes more than one electron at once, but there the charge 0 lies 0.06 eV higher, so near that a negative U isn't shown.", "At a charge of −1, it has 4 Hg at 2.51 to 2.83 Å, where Se had 2 Hg at 2.52 Å. At a charge of +1, it has 1 Se at 2.47 Å and 2 Hg at 2.51 to 2.57 Å, where Se had 2 Hg at 2.52 Å, and lies 0.6 Å off the site, and one Hg atom has moved 0.9 Å off its site.", "At a charge of 0 the defect can capture an electron from the conduction-band bottom, which frees 1.00 eV. The atoms then move, by 5.3 amu^½ Å in mass-weighted distance, and give 0.27 eV to phonons, so the emission peaks at 0.73 eV. Of that relaxation, 0.10 eV is the correction for the cell's size, mostly for the ions' polarisation beyond it. The motion and its forces are only those within the cell. By the forces that set off that motion, the phonons' mean energy is 12 meV, and so the Huang–Rhys factor is 23. That makes the band 0.13 eV wide at half its height in the cold, and 0.28 eV at 300 K. The two states' parabolas cross 0.49 eV up, which is the classical barrier to capture without light. Any error in HSE06's gap passes into these energies. This capture is at the level (0/−1), 0.42 eV above the valence-band top and 1.00 eV below the conduction-band bottom. That isn't among the levels above, since the state at a charge of 0 misses being stable by 0.06 eV where it comes nearest. In that state, with one unpaired electron and 36% of the atoms' spin on one As, it has 4 Hg at 2.52 to 2.98 Å, where Se had 3 Hg at 2.52 to 3.12 Å. Stiff modes rule the phonons' mean energy, so the Huang–Rhys factor is a lower bound. In our tests in GaN, this method's emission peaks were 0.15 to 0.9 eV too low.", "At a charge of −1 at least one starting structure didn't settle, or rearranged the whole cell, and is left out.", "With the Fermi level less than 0.14 eV below the conduction-band bottom its energy is below zero, so it would form until it had pushed the Fermi level back.", "At a charge of +3 and +2, where it isn't stable, the last carriers may be the band's own, which only so small a cell holds near the defect. Only the nearest neighbours are listed, so longer bonds may be left out."]}, "run_times": {"this_property": ["Our DFT code, r²SCAN single point, 2 runs (6 atoms): 6 s (81 k-points) and 8 s (243 k-points) on 4 vCPUs.", "Our DFT code, r²SCAN single point with band energies, 5 runs (6 atoms): from 3 s (81 k-points, bands at 19 k-points) to 16 s (81 k-points, bands at 69 k-points) on 4 vCPUs, summing to 39 s.", "Our DFT code, HSE06 single point with band energies (6 atoms, 144 k-points, bands at 2 k-points): 47 s on 16 vCPUs (AMD EPYC).", "Our DFT code, r²SCAN DFPT Γ-point phonons, permittivity and Born charges with their ground state (6 atoms, 196 k-points, further k-points of its own for the field's response): 79 s on 4 vCPUs (AMD EPYC 9R45).", "pydefect, finite-size charge corrections, 20 runs: 2 to 3 s each on 4 vCPUs, summing to 42 s.", "Its runs, timed or not, include those on the perfect crystal, and any on an element, but not those behind its hull of competing phases."]}}